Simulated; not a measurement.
{"formula": "Sr2ScGaO5", "space_group": "Ima2", "property": "point defect", "of": {"defect": "Sr on Sc's site"}, "method": {"name": "HSE06 supercell at one k-point, with the atoms held where r²SCAN left them after a search in PBEsol, and corrected for its size", "program": "VASP 6.6.1, with our DFT code for the band gap and the permittivities, and pydefect 0.10.1 for the correction", "known_error": "This sort of defect wasn't checked systematically, but donors' levels deeper than 0.1 eV were 0.3 eV from measured ones on average, and anion vacancies' 0.5 eV; it binds localised holes less deeply than our study in r²SCAN, by up to 2 eV in the widest gaps."}, "notes": ["Charges from +1 to −1 were calculated, in a supercell of 90 atoms whose images lie 11.8 Å apart. There, at one mean-value k-point, away from Γ, VASP relaxed twelve defect structures with PBEsol, and then, with r²SCAN, the best at each charge that the defect held. A relaxation stops, often at its first step in the second functional, once it is predicted to gain under 4 meV more in the first or 8 meV in the second, and that gain is counted. One that runs out of steps may have up to 50 meV left. The size correction (after Kumagai and Oba) uses a static permittivity of 12 to 21 by axis.", "This Sr has no valence electron left to give once the defect's charge is −1, so at +1 the further holes are on the host's atoms. Only the nearest neighbours are listed, so longer bonds may be left out.", "The remaining notes are on the crystal's structure and ground state.", "The gap in r²SCAN is typically 20 to 30% too narrow, by our tests."], "caution": "Some of these results are doubtful; see the notes after them.", "structure": {"cell": {"a": 15.112, "b": 5.925, "c": 5.697}, "sites": [["Sr", "8c", 0.1116, 0.0205, 0], ["Sc", "4a", 0, 0, 0.4937], ["Ga", "4b", 0.25, 0.5722, 0.0238], ["O", "4b", 0.25, 0.6592, 0.3447], ["O", "8c", 0.012, 0.7465, 0.2459], ["O", "8c", 0.1441, 0.0663, 0.4721]], "relaxed_in": "r²SCAN", "starting_structure": "a calculated one from the Materials Project"}, "values": {"host_band_gap_eV": 4.5, "stable_charges": [1, 0, -1], "further_charges_may_be_stable": true, "transition_levels": [{"charges": "+1/0", "above_valence_band_eV": 0.09, "below_conduction_band_eV": 4.41}, {"charges": "0/-1", "above_valence_band_eV": 0.72, "below_conduction_band_eV": 3.78}]}, "ground_state": {"method": "r²SCAN", "program": "our DFT code", "energy_above_hull_meV_per_atom": 0, "magnetic_order": "none"}, "notes_on_the_results": {"notes": ["VASP then ran HSE06 on three of the defect's structures and on the perfect cell, with the atoms held. Those are the states that were stable in r²SCAN or might become so, and the hybrid hasn't tested any other charge. The valence-band top is the perfect cell's highest level, moved by r²SCAN's step from its k-point to the true top, and the gap of 4.5 eV is HSE06's by our DFT code.", "As the Fermi level rises through the gap, the defect's charge goes from +1 to 0, then −1. (+1/0) lies 0.09 eV above the valence-band top and 4.41 eV below the conduction-band bottom. (0/−1) lies 0.72 eV above the valence-band top and 3.78 eV below the conduction-band bottom.", "Counting from the valence-band top, the study from r²SCAN's energies, in the same gap, has (0/−1) at 1.09 eV. That study's energy at a charge of 0 isn't plain r²SCAN's, whose self-interaction tends to spread a carrier. The trapped hole's energy is taken from its orbital, as calculated in the same structure without that carrier.", "At a charge of −1, it has 6 O at 2.27 to 2.50 Å, where Sc had 6 O at 2.06 to 2.22 Å. At a charge of 0, with one unpaired electron and 87% of the atoms' spin on two O, it has 6 O at 2.27 to 2.51 Å, where Sc had 6 O at 2.06 to 2.22 Å. At a charge of +1, it has 6 O at 2.22 to 2.54 Å, where Sc had 6 O at 2.06 to 2.22 Å, and one O atom has moved 1.7 Å off its site, and two O have formed a bond of 1.51 Å.", "At a charge of +1, HSE06 leaves a force of 1.0 eV/Å, net of any in the perfect cell, on an atom, so that state might gain up to some tenths of an eV by relaxing. With self-interaction taken out, the study in r²SCAN traps a hole 1.09 eV from the valence-band top, at a charge of 0. Methods can differ by half an eV or more on such a carrier, even on one structure.", "No starting structure put a second hole into the first one's distortion, so a state with two may lie lower than any here, which would deepen its level or add one.", "The level (+1/0) lies so near the valence-band top that the charge +1 may not be stable. In the study in r²SCAN, the last hole at a charge of +1 is bound hardly more deeply, if at all, than one that traps itself in the perfect crystal, which gains 0.45 eV with its self-interaction avoided. So it may belong or pass to the host, and that charge may not be stable. HSE06 often makes so wide a gap too narrow, by a few tenths of an eV or, in the widest, by over 2 eV, so levels may lie further from one edge or both than is given, and one just inside the true gap may be missed."]}, "run_times": {"this_property": ["Our DFT code, r²SCAN single point (18 atoms, 32 k-points): 11 s on 4 vCPUs (AMD EPYC).", "Our DFT code, HSE06 single point (18 atoms, 32 k-points): 54 s on 16 vCPUs (AMD EPYC).", "Our DFT code, r²SCAN single point with band energies (18 atoms, 75 k-points, bands at 4 k-points): 16 s on 4 vCPUs (AMD EPYC).", "Our DFT code, r²SCAN DFPT Γ-point phonons, permittivity and Born charges with their ground state (18 atoms, 32 k-points, further k-points of its own for the field's response): 6.7 min on 4 vCPUs (AMD EPYC 7R43).", "pydefect, finite-size charge corrections, 21 runs: 2 to 3 s each on 4 vCPUs, summing to 52 s.", "Its runs, timed or not, include those on the perfect crystal, and the semilocal search for the defect's structures."]}}